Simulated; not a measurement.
{"formula": "V2Ni3Rh4", "space_group": "C2/m", "property": "magnetic ground state among collinear orders", "method": {"name": "r²SCAN", "program": "dft", "known_error": "On metals of V to Ni other than oxides and halides in our tests, it told rightly whether a magnet has a net moment or is an antiferromagnet in 82 of 96, made strong magnets' net moments 14% too large on average, and gave moments to 13 of 22 that have no magnetic order. Its competing phases and elements may have used any of our builds. Put on one zero, their energies agreed within 0.13 meV per atom in nine of ten, but about one magnetic run in fifty ended in another state."}, "notes": ["The moments are spins alone, and a site's is that within a sphere whose radius is about 0.4 of its atom's shortest bond.", "A label such as Ni1 counts that element's sites, in the structure's order.", "Moments that are too large can reverse the polarisation's sign, as they do in iron.", "In our tests r²SCAN made most magnetic metals' net moments too large, a few by over half. A weak moment can be several times too large, and even a large one may not be real."], "caution": "Some of these results are doubtful; see the notes after them.", "values": {"magnetic_order": "ferrimagnetic", "kind_of_order_is_decided_in_this_method": true, "net_moment_μB_per_formula_unit": 1.37, "magnetisation_T": 0.14, "site_moments_μB": {"V": -0.4, "Ni1": 0.49, "Ni2": 0.54, "Rh1": 0.23, "Rh2": 0.2}, "spin_polarisation_at_fermi_level_percent": -28, "list_of_orders": [{"order": "the ground state's order (spins opposed in none of the Ni2–Ni2 pairs at 2.53 Å and all of the Ni2–V pairs at 2.55 Å)", "energy_meV_per_magnetic_atom": 0}, {"order": "spins opposed in half of the Ni2–Ni2 pairs at 2.53 Å (0.1 μB on V, 0.3 μB on Ni and no moment on Rh)", "energy_meV_per_magnetic_atom": 7.0}, {"order": "another order (0.1 μB on V, 0.3 μB on only 1/3 of the Ni and 0.1 μB on Rh)", "energy_meV_per_magnetic_atom": 7.4}]}, "structure": {"cell": {"a": 8.03, "b": 3.747, "c": 7.765, "beta": 105.23}, "sites": [["V", "4i", 0.3304, 0, 0.7814], ["Ni", "2a", 0, 0, 0], ["Ni", "4i", 0.3348, 0, 0.4539], ["Rh", "4i", 0.0068, 0, 0.3363], ["Rh", "4i", 0.3357, 0, 0.1135]], "relaxed_in": "r²SCAN", "starting_structure": "a calculated one from the Alexandria database"}, "ground_state": {"method": "r²SCAN", "program": "dft", "energy_above_hull_meV_per_atom": 59}, "notes_on_the_results": {"notes": ["By their coarse meshes of k-points, the list's energies can be several meV off.", "The polarisation is averaged over about 0.1 eV, and is negative since it favours the minority spin.", "Spins are parallel out to 2.53 Å, and opposed in all of the Ni2–V pairs at 2.55 Å and in none of the Ni2–Ni2 pairs at 2.56 Å. DFT often gives a metal weak moments that the real one lacks, so this one's may not be real.", "This is the lowest state found from 63 collinear starts. The list's distances and energies, per V or Ni atom, are from rougher runs with fewer k-points, on the structure relaxed from parallel spins. Some spins of a parallel start turned over by themselves, so there is no relaxed parallel state to compare with. The list leaves out the state without moments, which lies at +7.9."]}}